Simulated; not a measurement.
{"formula": "LiNi2Sn", "space_group": "Fm-3m", "property": "plasma frequency and Fermi velocity", "method": {"name": "r²SCAN", "program": "The DFT code and BoltzTraP2 26.3.1", "known_error": "In our tests on 28 metals, its plasma frequencies missed the measured ones by 13% in the median and were mostly too high, most of all in the magnets Fe and FeSn, at 1.7 and 2.6 times the measured."}, "notes": ["BoltzTraP2 interpolated the bands from 145 irreducible k-points. The sums over the Fermi surface are at 300 K, without spin–orbit coupling. The plasma frequency is Drude's, unscreened. All electrons are taken to have one mean free path λ, which isn't calculated. Correlations that make electrons heavier are left out."], "structure": {"cell": {"a": 5.942}, "sites": [["Li", "4a", 0, 0, 0], ["Ni", "8c", 0.25, 0.25, 0.25], ["Sn", "4b", 0.5, 0.5, 0.5]], "relaxed_in": "r²SCAN", "starting_structure": "a measured one from the Crystallography Open Database"}, "values": {"plasma_frequency_eV": 6.48, "rms_fermi_velocity_1e5_m_per_s": 6.06, "resistivity_times_mean_free_path_1e-16_ohm_m2": 7.35}, "ground_state": {"method": "r²SCAN", "program": "dft", "energy_above_hull_meV_per_atom": 20, "magnetic_order": "none"}, "notes_on_the_results": {"notes": ["On their own k-mesh, these sums have 0.57 states per eV and atom at the Fermi level."]}, "run_times": {"this_property": ["r²SCAN single point with band energies, 3 runs (4 atoms, 1,024 k-points): from 5 s (bands at 56 k-points) to 9 s (bands at 320 k-points) on 4 vCPUs (AMD EPYC), summing to 20 s.", "BoltzTraP2, band interpolation and Boltzmann transport, 2 runs (4 atoms, 3 bands): 12 s (56 irreducible k-points) and 12 s (145 irreducible k-points) on 4 vCPUs (AMD EPYC).", "Together these used 2.9 vCPU-minutes."]}}